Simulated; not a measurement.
{"formula": "Ca", "space_group": "Fm-3m", "property": "surface energy and work function", "of": {"face": "(1 1 0)", "termination": "Ca, with Ca at 1.97 Å beneath it as cut"}, "method": {"name": "r²SCAN on a slab", "program": "dft", "known_error": "In our r²SCAN tests, work functions were 0.2 eV too low on average and up to 0.7 (37 faces of 16 crystals), and five elements' mean surface energies within 21% of measurement; compounds' are untested."}, "notes": ["The surface stress is rough: in our test on one face of a metal, it went from 0.8 to 1.9 N/m with the mesh and the thickness.", "The cut breaks 27.4 Ca–Ca (3.94 Å) bonds per nm², for the two new faces together.", "The slab is bare and stoichiometric. A learned potential (PET-OMat) chose its cut and starting positions, from which r²SCAN relaxed it. A reconstruction may have been missed, and no other thickness was tried."], "values": {"surface_energy_J_per_m2": 0.59, "work_function_eV": 2.85, "tensile_surface_stress_averaged_over_directions_N_per_m": 0.3, "outer_atoms_move_out_from_slab_middle_A": {"Ca": -0.04}}, "measured": ["The measured work function is 2.87 eV, on a polycrystal (quoted by Tran et al., arXiv:1902.07811, 2019).", "A measured value depends on the face, and on how clean and flat the surface was.", "Measured on Ca (Fm-3m): work function 2.87 eV.", "Measured on Ca (Fm-3m): work function 2.8 eV (average of many determinations)."], "structure": {"cell": {"a": 5.568}, "sites": [["Ca", "4a", 0, 0, 0]], "relaxed_in": "r²SCAN", "starting_structure": "a measured one from the Crystallography Open Database", "slab": {"atoms": 8, "thickness_A": 15.7, "surface_cell": {"a": 3.94, "b": 5.57, "gamma": 90.0}}}, "ground_state": {"method": "r²SCAN", "program": "dft", "energy_above_hull_meV_per_atom": 0, "magnetic_order": "none"}, "notes_on_the_results": {"notes": ["Another cut of this face gives 0.6 J/m²."]}, "run_times": {"this_property": ["The learned potential PET-OMat, first guess at the structure, which DFT may not use (1 atom): 6 s on 4 vCPUs (AMD EPYC).", "The learned potential PET-OMat, screening and relaxations of candidate slabs, 3 runs (at most 112 atoms): from 11 s (1 face) to 22 s (7 faces) on 16 vCPUs (AMD EPYC), summing to 47 s.", "r²SCAN relaxation in a fixed cell, 2 runs (100 k-points, cell with vacuum, 3 steps): 30 s (6 atoms) and 33 s (5 atoms) on 4 vCPUs (Intel Xeon).", "r²SCAN relaxation in a fixed cell, 2 runs (cell with vacuum): 13 s (8 atoms, 70 k-points, 2 steps) and 15 s (16 atoms, 40 k-points, 4 steps) on 16 vCPUs.", "r²SCAN single point, 6 runs: from 17 s (5 atoms, 196 k-points, cell with vacuum) to 54 s (8 atoms, 140 k-points, cell with vacuum) on 4 vCPUs (Intel Xeon), summing to 3.0 min.", "r²SCAN single point, 2 runs: 11 s (2 atoms, 2,310 k-points) and 36 s (16 atoms, 70 k-points, cell with vacuum) on 16 vCPUs.", "Together these used 49 vCPU-minutes.", "These runs were for 4 cuts of its faces together."]}}